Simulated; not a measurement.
{"formula": "Ba2Fe(BO3)2", "space_group": "P-1", "property": "dielectric response", "method": {"name": "r²SCAN+U (U = 2.5 eV on Fe) finite displacements for the vibrations and the Born charges, by forces and Berry phases, and HSE06 perturbation theory for the electronic permittivity, at 0 K, in its magnetic order", "program": "dft", "known_error": "In our tests of this method on magnetic insulators in which HSE06 gave a value, most of them with a U, the electronic permittivity was typically 5% from the measured one (12 crystals, whose mean errors reached 10%), and the static one typically 7% (15, many measured at room temperature, whose mean errors reached 21%)."}, "notes": ["Perturbation theory here doesn't take r²SCAN with spin, so the electronic permittivity is HSE06's, on the same structure.", "The indices and the reflectance, at normal incidence, hold well below the gap and above the vibrations, and the polarisability is by Clausius and Mossotti's relation. A single permittivity is a mean over directions, and the single index and the reflectance follow from the mean electronic permittivity. The principal indices are listed lowest first, and the birefringence is their spread.", "Tensors have x along a and y in the plane of a and b, and a Born tensor is that of the atom at its site's listed position, with a row for each direction of the field. An element's sites are numbered in the structure's order.", "The listed frequencies are harmonic, at Γ and transverse, with each degenerate set given once. Stability away from Γ wasn't calculated.", "The remaining notes are on the crystal's structure and ground state.", "In our tests on oxides, the gap in r²SCAN with a U missed measured ones by 0.5 eV on average, and was about as often too wide as too narrow.", "r²SCAN+U can choose the wrong magnetic order, or give one to a crystal that really has none."], "caution": "The crystal's structure or ground state is in some doubt; see the notes after the results.", "values": {"static_permittivity": 11.7, "electronic_permittivity": 3.34, "ionic_permittivity": 8.32, "refractive_index": 1.83, "principal_refractive_indices": [1.756, 1.86, 1.867], "birefringence": 0.11, "reflectance_below_the_gap": 0.086, "electronic_polarisability_Å3_per_formula_unit": 14.8, "static_permittivity_tensor": [[10.8, 0.2, -0.1], [0.2, 12.1, 0.1], [-0.1, 0.1, 12.1]], "electronic_permittivity_tensor": [[3.48, -0.01, 0.03], [-0.01, 3.46, 0.03], [0.03, 0.03, 3.09]], "born_charges_e": [{"site": "Ba", "mean": 2.78, "tensor": [[2.9, -0.01, 0.02], [-0.02, 2.94, 0.04], [0.01, 0.02, 2.49]]}, {"site": "Fe", "mean": 2.37, "tensor": [[2.53, -0.09, 0.22], [-0.1, 2.32, -0.23], [0.18, -0.13, 2.27]]}, {"site": "B", "mean": 2.06, "tensor": [[2.85, -0.01, 0.1], [0, 2.76, 0.38], [0.13, 0.33, 0.58]]}, {"site": "O1", "mean": -2.02, "tensor": [[-2.55, -0.33, -0.08], [-0.31, -2.1, -0.04], [-0.08, -0.04, -1.41]]}, {"site": "O2", "mean": -1.98, "tensor": [[-1.88, 0.01, -0.03], [0, -2.67, -0.3], [-0.03, -0.27, -1.37]]}, {"site": "O3", "mean": -2.03, "tensor": [[-2.59, 0.38, -0.12], [0.39, -2.08, 0.03], [-0.12, 0.02, -1.43]]}], "infrared_active_frequencies_cm-1": [124, 151, 156, 189, 217, 226, 247, 259, 332, 567, 588, 738, 916, 1186, 1233], "permittivity_that_each_adds": [2.31, 0.11, 0.47, 2.09, 0.46, 1.0, 0.43, 0.46, 0.45, 0.02, 0.02, 0.06, 0.0, 0.23, 0.21], "other_optical_frequencies_cm-1": [72, 83, 103, 160, 174, 215, 227, 240, 317, 565, 577, 776, 927, 1158, 1220], "highest_polar_longitudinal_frequency_cm-1": 1348}, "structure": {"cell": {"a": 5.308, "b": 5.427, "c": 6.29, "alpha": 113.44, "beta": 91.01, "gamma": 118.65}, "sites": [["Ba", "2i", 0.2146, 0.4286, 0.6799], ["Fe", "1a", 0, 0, 0], ["B", "2i", 0.4258, 0.8576, 0.2317], ["O", "2i", 0.2703, 0.9798, 0.7401], ["O", "2i", 0.2711, 0.5467, 0.189], ["O", "2i", 0.2757, 0.0129, 0.2421]], "relaxed_in": "r²SCAN+U (U = 2.5 eV on Fe)", "starting_structure": "a calculated one from the Alexandria database"}, "ground_state": {"method": "r²SCAN+U", "program": "dft", "energy_above_hull_meV_per_atom": 0, "magnetic_order": "antiferromagnetic"}, "notes_on_the_results": {"notes": ["Of the 8.32 that the ions add to the mean permittivity, 2.31 comes from the vibration at 124 cm⁻¹ (kinetic energy 42% O, 38% Ba and 13% Fe), 2.09 from that at 189 cm⁻¹ (69% O and 13% Ba) and 1.00 from that at 226 cm⁻¹ (74% O and 20% Fe). The polar vibrations' mean frequency, weighted by what each adds and taken over inverse squares, is 172 cm⁻¹.", "The lowest optical vibration's kinetic energy is 67% Ba and 29% O, and the highest one's 75% B and 24% O.", "The structure's symmetry forbids piezoelectricity.", "For comparison, the crystal was relaxed again and calculated wholly in PBEsol, with a U of 3.5 eV on Fe. Its volume there is 2.1% smaller. Its gap on the k-mesh is then 3.11 eV. That gives a mean electronic permittivity of 3.79 and a static one of 12.7, with the lowest vibration at 73 cm⁻¹. That relaxation, and any run in PBEsol with phonons or Berry phases, count in this record's times, but not in its values.", "The remaining notes are on the crystal's structure and ground state.", "The lowest calculated mixture of competing phases rests on the fitted energy of Fe, with which that metal's compounds are usually off by 0.1 eV for each of its atoms, and seldom by over 0.3. Alloys and other metal-rich compounds of Fe are left out in r²SCAN+U, and one of them might lower the mixture."]}, "run_times": {"this_property": ["r²SCAN+U finite-difference Γ-point phonons with their ground state (22 atoms, 36 k-points, spin-polarised): 15 min on 16 vCPUs (Intel Xeon).", "r²SCAN+U single point with Berry-phase polarisation, 34 runs (22 atoms, 60 k-points, spin-polarised): 15 to 58 s each on 16 vCPUs, summing to 22 min.", "HSE06 single point (22 atoms, 12 k-points, spin-polarised): 3.3 min on 16 vCPUs (Intel Xeon).", "HSE06 DFPT permittivity and Born charges with their ground state (22 atoms, 12 k-points, further k-points of its own for the field's response, spin-polarised): 7.4 min on 16 vCPUs (Intel Xeon).", "PBEsol+U single point, 4 runs (22 atoms, spin-polarised): from 7 s (18 k-points, light settings) to 22 s (36 k-points) on 4 vCPUs (AMD EPYC), summing to 53 s.", "PBEsol+U single point (22 atoms, 144 k-points, spin-polarised): 21 s on 16 vCPUs (AMD EPYC).", "PBEsol+U search for the lowest filling of the orbitals, 2 runs (22 atoms, 12 k-points, spin-polarised, light settings): 11 to 53 s each on 4 vCPUs (AMD EPYC).", "PBEsol+U relaxation (22 atoms, 36 k-points, spin-polarised, 9 steps): 20 s on 16 vCPUs (AMD EPYC).", "PBEsol+U single point with band energies, 2 runs (22 atoms, 144 k-points, spin-polarised): 21 s (bands at 148 k-points) and 23 s (bands at 66 k-points) on 16 vCPUs (AMD EPYC).", "PBEsol+U DFPT Γ-point phonons, permittivity and Born charges with their ground state (22 atoms, 36 k-points, 144-point k-mesh for the field's response in a reduced basis, spin-polarised): 35 min on 16 vCPUs (Intel Xeon).", "Together these used 22 vCPU-hours."]}}